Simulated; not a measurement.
{"formula": "Na5Nd4Si4O16F", "space_group": "I-4", "property": "point defect", "of": {"defect": "interstitial H"}, "method": {"name": "HSE06 supercell at one k-point, with the atoms held where r²SCAN left them after a search in PBEsol, and corrected for its size", "program": "VASP 6.6.1, with our DFT code for the band gap and the permittivities, and pydefect 0.10.1 for the correction", "known_error": "Hydrogen's levels were 0.09 eV from measured ones on average in eight semiconductors, though in wide gaps it came out deep where a shallow state is also seen."}, "notes": ["Charges from +1 to −1 were calculated, in a supercell of 90 atoms whose images lie 11.8 Å apart. There, at one mean-value k-point, away from Γ, VASP relaxed eleven defect structures with PBEsol, and then, with r²SCAN, the best at each charge that the defect held. A relaxation stops, often at its first step in the second functional, once it is predicted to gain under 4 meV more in the first or 8 meV in the second, and that gain is counted. One that runs out of steps may have up to 50 meV left. The size correction (after Kumagai and Oba) uses a static permittivity of 10.3 to 16.3 by axis.", "Only its likeliest places were calculated, so a lower one may have been missed. Only the nearest neighbours are listed, so longer bonds may be left out.", "The remaining notes are on the crystal's structure and ground state.", "Nd is calculated as trivalent, with its 4f electrons held in the core, so their moment and levels are left out. Its PAW file is pslibrary's, regenerated with an added f projector that was set by agreement with VASP.", "The gap in r²SCAN is usually too narrow, but the 4f levels that are left out, above all Pr's and Tb's, can really lie inside a wide gap, and make the real one narrower still."], "caution": "Some of these results are doubtful; see the notes after them.", "values": {"host_band_gap_eV": 6.32, "stable_charges": [1, -1], "transition_levels": [{"charges": "+1/-1", "above_valence_band_eV": 4.25, "below_conduction_band_eV": 2.08}]}, "structure": {"cell": {"a": 11.922, "c": 5.483}, "sites": [["Na", "2a", 0, 0, 0], ["Na", "8g", 0.0887, 0.3944, 0.4849], ["Nd", "8g", 0.1171, 0.8159, 0.4788], ["Si", "8g", 0.1016, 0.2476, 0.9905], ["O", "8g", 0.0362, 0.2155, 0.7396], ["O", "8g", 0.0464, 0.184, 0.2231], ["O", "8g", 0.106, 0.3835, 0.0293], ["O", "8g", 0.2021, 0.7697, 0.0532], ["F", "2b", 0, 0, 0.5]], "relaxed_in": "r²SCAN", "starting_structure": "a calculated one from the Materials Project"}, "ground_state": {"method": "r²SCAN", "program": "our DFT code", "energy_above_hull_meV_per_atom": 0, "magnetic_order_without_4f_moments": "none"}, "notes_on_the_results": {"notes": ["VASP then ran HSE06 on three of the defect's structures and on the perfect cell, with the atoms held. Those are the states that were stable in r²SCAN or might become so, and the hybrid hasn't tested any other charge. The valence-band top is the perfect cell's highest level, moved by r²SCAN's step from its k-point to the true top, and the gap of 6.3 eV is HSE06's by our DFT code. The 4f electrons of Nd are held in the core, so any band edge, level or trapping that they would bring is left out.", "As the Fermi level rises through the gap, the defect's charge goes from +1 to −1. (+1/−1) lies 4.25 eV above the valence-band top and 2.08 eV below the conduction-band bottom. It takes more than one electron at once (negative U), and there the charge 0 lies 0.96 eV higher.", "Counting from the valence-band top, the study from r²SCAN's energies, in the same gap, has (+1/−1) at 4.16 eV.", "At a charge of +1, it has 1 O at 1.09 Å. At a charge of −1, it has 4 Na at 2.06 Å.", "HSE06 often makes so wide a gap too narrow, by a few tenths of an eV or, in the widest, by over 2 eV, so levels may lie further from one edge or both than is given, and one just inside the true gap may be missed."]}, "run_times": {"this_property": ["Our DFT code, r²SCAN single point (30 atoms, 24 k-points): 17 s on 4 vCPUs (AMD EPYC).", "Our DFT code, HSE06 single point with band energies (30 atoms, 24 k-points, bands at 1 k-point): 2.0 min on 16 vCPUs (AMD EPYC).", "Our DFT code, r²SCAN single point with band energies (30 atoms, 81 k-points, bands at 4 k-points): 13 s on 16 vCPUs (AMD EPYC).", "Our DFT code, r²SCAN DFPT Γ-point phonons, permittivity and Born charges with their ground state (30 atoms, 24 k-points): 16 min on 16 vCPUs (AMD EPYC).", "pydefect, finite-size charge corrections, 14 runs: 2 to 4 s each on 4 vCPUs (AMD EPYC), summing to 37 s.", "Its runs, timed or not, include those on the perfect crystal, and the semilocal search for the defect's structures."]}}